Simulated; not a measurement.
{"formula": "Sc2Au2Al", "space_group": "P4/mbm", "property": "relaxed structure and formation energy", "method": {"name": "r²SCAN", "program": "our DFT code", "known_error": "On alloys and other crystals with few anions or none in our tests, it missed measured formation enthalpies by 0.05 eV per atom and volumes by 1.5% on average. Its competing phases and elements may have used any of our builds. Put on one zero, their energies agreed within 0.13 meV per atom in nine of ten, but about one magnetic run in fifty ended in another state."}, "notes": ["A learned potential took the relaxation's first steps, and DFT finished it. No distortion of lower symmetry was looked for, except any that an order of spins or orbitals brings, so the crystal may be unstable against one.", "The values with spin–orbit coupling rest on a further run, with no atom moved. All the others leave it out. In our tests on six compounds, our DFT code and VASP differed by 0.01 eV per atom on average in the coupling's effect on the formation energy.", "The hull is built from a list of measured and predicted phases of these elements, in the same method. Most of those were relaxed by a learned potential and then loosely by DFT, which in a few left the potential's cell as it was.", "In our tests the cohesive energies of 22 transition metals missed by 0.4 eV per atom on average, and a compound carries its elements' errors in proportion.", "The states at the Fermi level are averaged over about 0.1 eV.", "The formation energy is relative to hcp Sc (ferromagnetic in r²SCAN, unlike the real metal; the moments lower that metal by about 40 meV per Sc atom), fcc Au and fcc Al.", "Our list of phases has no other structure of this formula, so none was compared."], "values": {"formation_energy_eV_per_atom": -0.764, "energy_above_hull_meV_per_atom": 74, "cohesive_energy_eV_per_atom": 4.46, "band_gap_eV": 0.0, "states_at_fermi_level_per_eV_per_atom": 0.61, "unenhanced_sommerfeld_coefficient_mJ_per_K2_per_mol_of_atoms": 1.43, "density_g_per_cm3": 8.74, "volume_Å3_per_atom": 19.41, "magnetic_order": "none", "formation_energy_with_spin_orbit_eV_per_atom": -0.8, "band_gap_with_spin_orbit_eV": 0.0, "states_at_fermi_level_with_spin_orbit_per_eV_per_atom": 0.63, "dimensions_of_bonding": 3, "is_polar": false, "nearest_neighbours_Å": {"Sc–Au": 2.73, "Au–Al": 2.88}, "neighbours": {"Sc": "6 Au (2 at 2.73 and 4 at 2.86 Å), 4 Al at 3.28 Å and 3 Sc (1 at 3.49 and 2 at 3.54 Å)", "Au": "6 Sc (2 at 2.73 and 4 at 2.86 Å), 1 Au at 2.83 Å and 2 Al at 2.88 Å", "Al": "4 Au at 2.88 Å and 8 Sc at 3.28 Å"}, "shortest_distances_of_other_pairs_Å": {"Al–Al": 3.54}, "lowest_mixture_of_other_formulas": [{"formula": "ScAuAl", "space_group": "P-62c", "share_of_atoms": 0.6, "formation_energy_eV_per_atom": -0.824, "structure_is_from": "the Materials Project"}, {"formula": "ScAu", "space_group": "Cmcm", "share_of_atoms": 0.4, "formation_energy_eV_per_atom": -0.86, "structure_is_by_analogy": true}], "energy_above_that_mixture_meV_per_atom": 74}, "structure": {"cell": {"a": 7.401, "c": 3.544}, "sites": [["Sc", "4g", 0.1665, 0.6665, 0], ["Au", "4h", 0.3647, 0.8647, 0.5], ["Al", "2b", 0, 0, 0.5]], "relaxed_in": "r²SCAN", "before_relaxation": {"source": "a calculated one from the Alexandria database", "space_group": "P4/mbm", "cell": {"a": 7.377, "c": 3.642}, "sites": [["Sc", "4g", 0.166, 0.666, 0], ["Au", "4h", 0.3632, 0.8632, 0.5], ["Al", "2b", 0, 0, 0.5]]}}, "notes_on_the_results": {"notes": ["The ScAu in the mixture lies 5 meV per atom below a measured form, which is in space group Pm-3m (COD 1510291).", "No lower state came from starting with parallel or opposed spins."]}, "run_times": {"relaxation_and_ground_state": ["The learned potential PET-MAD, first guess at the structure, which DFT may not use (10 atoms): 15 s on 4 vCPUs (Intel Xeon).", "Our DFT code, r²SCAN single point, 9 runs (10 atoms): from 6 s (160 k-points, light settings) to 19 s (160 k-points, spin-polarised, light settings) on 4 vCPUs, summing to 1.7 min.", "Our DFT code, r²SCAN single point, 3 runs (20 atoms, 96 k-points, spin-polarised, light settings): 7 to 12 s each on 16 vCPUs (AMD EPYC), summing to 28 s.", "Our DFT code, r²SCAN relaxation (10 atoms, 192 k-points, 6 steps): 21 s on 4 vCPUs (Intel Xeon).", "Our DFT code, r²SCAN single point with band energies (10 atoms, 224 k-points, bands at 138 k-points): 8 s on 16 vCPUs (AMD EPYC).", "Our DFT code, r²SCAN single point with density of states (10 atoms, 108 k-points, 864-point k-mesh for the density of states): 15 s on 4 vCPUs (AMD EPYC).", "Our DFT code, r²SCAN+SOC single point with density of states (10 atoms, 108 k-points, 864-point k-mesh for the density of states): 27 s on 16 vCPUs (AMD EPYC).", "Together these used 27 vCPU-minutes."]}}